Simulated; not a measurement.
{"formula": "FeIr3", "space_group": "Pmmn", "property": "Bader charges", "method": {"name": "r²SCAN, with Bader's analysis of the density", "program": "our DFT code", "known_error": "In our tests on over 100 crystals, our DFT code's and VASP's mean charges of an element differed by 0.01 e in the median, and by about 0.3 e at most, in perchlorates, where our DFT code's match a calculation with all the electrons."}, "notes": ["Sites are numbered by element in the order of the structure's list, and are given only where an element's atoms differ by 0.05 e or more.", "A Bader charge is not an oxidation state: in a salt it's usually smaller, and in an alloy it also counts how the atoms share the space.", "Our own script averages the atoms' charges, and gives any maximum of the density on a bond between two like atoms of a non-metal or metalloid to those atoms.", "Electrons between the atoms, as in an electride, count as an atom's unless the density has a maximum there.", "The values leave out spin–orbit coupling.", "The remaining notes are on the crystal's structure and ground state.", "r²SCAN puts the magnetic metals Cr, Fe and Co too low in energy beside many of their compounds, so one that has been made can seem unstable, most of all where that element is among its competing phases.", "r²SCAN can give a metal moments that are too large, or that the real one lacks, and can choose the wrong order."], "caution": "The crystal's structure or ground state is in some doubt; see the notes after the results.", "values": {"mean_charges_e": {"Fe": 0.84, "Ir": -0.28}, "charges_of_unlike_sites_e": {"Ir1": -0.25, "Ir2": -0.3}, "mean_basin_volumes_Å3": {"Fe": 9.1, "Ir": 15.3}}, "structure": {"origin_choice": 2, "cell": {"a": 4.351, "b": 5.42, "c": 4.663}, "sites": [["Fe", "2a", 0.25, 0.25, 0.1674], ["Ir", "2b", 0.25, 0.75, 0.1631], ["Ir", "4e", 0.25, 0.5009, 0.668]], "relaxed_in": "r²SCAN", "starting_structure": "a calculated one from the Open Quantum Materials Database"}, "ground_state": {"method": "r²SCAN", "program": "our DFT code", "energy_above_hull_meV_per_atom": 46, "magnetic_order": "antiferromagnetic"}, "notes_on_the_results": {"notes": ["The remaining notes are on the crystal's structure and ground state.", "Another structure of this formula, one from the Materials Project in space group I4/mmm, lies 30 meV per atom below the crystal.", "Another structure of this formula, one from the Materials Project in space group Pm-3m, lies 15 meV per atom below the crystal.", "In its magnetic order, a distortion shifts atoms by up to 0.01 Å, which is averaged out in the structure that is given."]}, "run_times": {"this_property": ["Our DFT code, r²SCAN single point with Bader charges (32 atoms, 216 k-points, spin-polarised): 2.6 min on 16 vCPUs (AMD EPYC)."]}}